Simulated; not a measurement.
{"formula": "CaHgGa2Cl8", "space_group": "R-3", "property": "spin–orbit splittings at the band edges", "method": {"name": "r²SCAN with spin–orbit coupling", "program": "dft", "known_error": "In our tests on 11 semiconductors with no atom heavier than tellurium, r²SCAN's split-off energies were typically 5% under the measured ones (in Carrier and Wei, arXiv:cond-mat/0403409), while its gaps are usually too narrow, and its spin splittings have had only one test against measurement (Sakano et al., arXiv:1205.3005)."}, "notes": ["The bands, and so the gap, were made self-consistent with spin–orbit coupling, with no atom moved.", "The crystal has an inversion, which with time reversal keeps every level twofold, so no band's spins are split.", "Coordinates of k are in the reciprocal axes of the conventional cell.", "The remaining notes are on the crystal's structure and ground state.", "The gap of a halide in r²SCAN+rVV10 is typically 25 to 35% too narrow, by our tests."], "caution": "The crystal's structure or ground state is in some doubt; see the notes after the results.", "values": {"r²SCAN_gap_without_the_coupling_eV": 2.9, "r²SCAN_gap_with_the_coupling_eV": 2.91, "valence_top_at": "zone-boundary point k = (0.5, 0, 0.5)", "conduction_bottom_at": "Γ", "valence_spin_splitting_meV": 0, "valence_spin_splitting_coefficient_α_eV_Å": 0, "conduction_spin_splitting_meV": 0, "conduction_spin_splitting_coefficient_α_eV_Å": 0}, "structure": {"cell": {"a": 6.417, "c": 27.342}, "sites": [["Ca", "3a", 0, 0, 0], ["Hg", "3b", 0, 0, 0.5], ["Ga", "6c", 0, 0, 0.2448], ["Cl", "6c", 0, 0, 0.1674], ["Cl", "18f", 0.014, 0.3262, 0.2758]], "relaxed_in": "r²SCAN+rVV10", "starting_structure": "a calculated one from the Alexandria database"}, "ground_state": {"method": "r²SCAN+rVV10", "program": "dft", "energy_above_hull_meV_per_atom": 51, "magnetic_order": "none"}, "notes_on_the_results": {"notes": ["Without the coupling, neither edge is a threefold level that lies clear of the other bands, so no split-off energy is given.", "The remaining notes are on the crystal's structure and ground state.", "The crystal's relaxation moved far from the starting structure."]}, "run_times": {"this_property": ["r²SCAN single point, 2 runs (12 atoms): 8 s (32 k-points) and 39 s (196 k-points) on 4 vCPUs (Intel Xeon).", "r²SCAN single point with band energies (12 atoms, 32 k-points, bands at 51 k-points): 22 s on 4 vCPUs (Intel Xeon).", "r²SCAN single point with band energies (12 atoms, 32 k-points, bands at 62 k-points): 11 s on 16 vCPUs (Intel Xeon).", "r²SCAN+SOC single point with band energies (12 atoms, 32 k-points, with a search for the band edges over many further k-points): 14 s on 16 vCPUs (Intel Xeon).", "Together these used 11 vCPU-minutes."]}}